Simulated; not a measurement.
{"formula": "Ti6ZnIn", "space_group": "Pm-3", "property": "magnetic ground state among collinear orders", "method": {"name": "r²SCAN", "program": "dft", "known_error": "On metals with no moment on V to Ni or in an f shell in our tests, it told rightly whether a magnet has a net moment or is an antiferromagnet in 4 of 7, gave moments to 7 of 18 that have no magnetic order, and made weak magnets' moments several times too large. Its competing phases and elements may have used any of our builds. Put on one zero, their energies agreed within 0.13 meV per atom in nine of ten, but about one magnetic run in fifty ended in another state."}, "notes": ["The moments are spins alone, and a site's is that within a sphere whose radius is about 0.4 of its atom's shortest bond."], "caution": "Some of these results are doubtful; see the notes after them.", "structure": {"cell": {"a": 5.148}, "sites": [["Ti", "6f", 0.2447, 0, 0.5], ["Zn", "1a", 0, 0, 0], ["In", "1b", 0.5, 0.5, 0.5]], "relaxed_in": "r²SCAN", "starting_structure": "a calculated one from the Open Quantum Materials Database"}, "values": {"magnetic_order": "antiferromagnetic", "kind_of_order_is_decided_in_this_method": true, "net_moment_μB_per_formula_unit": 0.0, "site_moments_μB": {"Ti": [0.5, -0.5, 0.41, -0.41, 0.0]}, "list_of_orders": [{"order": "the ground state's order (spins opposed in half of the Ti–Ti pairs at 2.51 Å, half at 2.62 Å and all at 3.15 Å)", "energy_meV_per_magnetic_atom": -9.6}, {"order": "spins opposed in all of the Ti–Ti pairs at 2.51 Å and all at 2.62 Å (0.3 μB on only 1/3 of the Ti)", "energy_meV_per_magnetic_atom": -3.0}, {"order": "spins opposed in all of the Ti–Ti pairs at 2.51 Å, all at 2.62 Å and half at 3.15 Å (0.2 μB on only 2/3 of the Ti)", "energy_meV_per_magnetic_atom": -2.8}, {"order": "spins opposed in all of the Ti–Ti pairs at 2.51 Å, all at 2.62 Å and half at 3.15 Å (0.2 μB on Ti)", "energy_meV_per_magnetic_atom": -2.8}, {"order": "no moments", "energy_meV_per_magnetic_atom": 0}]}, "ground_state": {"method": "r²SCAN", "program": "dft", "energy_above_hull_meV_per_atom": 28}, "notes_on_the_results": {"notes": ["By their coarse meshes of k-points, the list's energies can be several meV off.", "Spins are opposed in half of the Ti–Ti pairs at 2.52 Å and in half at 2.63 Å. Only some starts reach its moments, and DFT often gives such a metal moments that the real one lacks, so this one's may not be real.", "This is the lowest state found from 15 collinear starts. The list's distances and energies, per magnetic atom, are from rougher runs with fewer k-points, on the structure relaxed from parallel spins. With the two compared states relaxed and with the full k-points, this state lies 9.3 meV per magnetic atom below the state without moments. The list leaves out further states, from −1.9 up. The atoms that count as magnetic here are 2/3 of the Ti.", "In its magnetic order, a distortion strains the crystal by up to 0.2%, which is averaged out in the structure that is given."]}}